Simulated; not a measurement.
{"formula": "Dy3Ga5O12", "space_group": "Ia-3d", "property": "the electronic and static permittivities, Born charges and optical vibrations at Γ", "method": {"name": "the dielectric response, starting from the crystal as relaxed in PBEsol", "program": "our DFT code", "run_in": "PBEsol", "as_run": ["Our DFT code calculated the response to a field and the vibrations at Γ by perturbation theory in PBEsol, for the relaxed crystal."], "by_quantity": ["birefringence: PBEsol, of the electrons alone, at long wavelengths; in size", "refractive index: PBEsol, of the electrons alone, at long wavelengths"], "in_general": "Perturbation theory gives the electronic permittivity and, except in most magnets, the Born charges. Where it can't take the ground state's functional, another stands in. Harmonic vibrations give the ions' part. Against measurements, r²SCAN's electronic permittivity was typically 5% off (HSE06's 2%), at worst 31% high or 66% low, and the top frequency 3%. Across 120 crystals, r²SCAN's static permittivity was typically 4% off below 20, and 21% above. Our DFT code gives the electrons' response and force constants. A repeat uses VASP. Our own scripts take slopes where runs give only forces or Berry phases, impose symmetry and sum rules, find the modes, and apply Gonze and Lee's formulas.", "caveats": ["Our PAW files hold the 4f electrons of Dy in the core, as those of a trivalent ion, so its 4f moments and levels are left out unless a method treats that shell by name."]}, "notes": ["Our DFT code calculated the response to a field and the vibrations at Γ by perturbation theory in PBEsol, for the relaxed crystal."], "structure": {"cell": {"a": 12.253}, "sites": [["Dy", "24c", 0.125, 0, 0.25], ["Ga", "16a", 0, 0, 0], ["Ga", "24d", 0.375, 0, 0.25], ["O", "96h", 0.027, 0.0565, 0.6501]], "relaxed_in": "PBEsol", "starting_structure": "a measured one from the Crystallography Open Database"}, "values": {"electronic_permittivity": 4.21, "static_permittivity": 13.3, "refractive_index": 2.052, "birefringence": 0, "lowest_optical_vibration_at_Γ_in_cm⁻¹": 82, "highest_vibration_at_Γ_without_the_longitudinal_shift_in_cm⁻¹": 725, "highest_vibration_at_Γ_with_the_longitudinal_shift_in_cm⁻¹": 725}, "notes_on_the_results": {"notes": ["Electronic permittivity ε∞, with the ions held: 4.21. Well below the gap and above the vibrations, the mean gives a refractive index of 2.052.", "Born charges in e, as means over directions: Dy +3.83, Ga1 +3.33, Ga2 +2.77 (principal values +2.59, +2.59 and +3.14), O −2.21 (principal values −2.53, −2.08 and −2.00).", "Static permittivity, with the ions free and the cell held: 13.3. Of the 9.13 that the ions add to the mean, 3.64 comes from the vibration at 301 cm⁻¹ (kinetic energy 73% O and 18% Ga), 1.69 from that at 366 cm⁻¹ (65% O and 35% Ga) and 0.73 from that at 216 cm⁻¹ (55% Ga, 28% O and 17% Dy). The lowest vibration that adds 0.1 or more is at 104 cm⁻¹ (67% Ga, 18% Dy and 15% O), and adds 0.58. The polar vibrations' mean frequency, weighted by what each adds and taken over inverse squares, is 230 cm⁻¹.", "Optical vibrations at Γ, without the longitudinal shift, run from 82 to 725 cm⁻¹, and number 237. The lowest one's kinetic energy is 81% Dy and 12% Ga, and the highest one's 89% O and 10% Ga. With the field that a long polar wave brings, the polar vibrations reach 692 cm⁻¹ at most, so the highest frequency is still the 725 of one that isn't polar."]}, "run_times": {"this_calculation": ["Our DFT code, PBEsol DFPT Γ-point phonons, permittivity and Born charges with their ground state (80 atoms, 3×3×3 k-mesh, 4×4×4 k-mesh for the field's response in a reduced basis): 20 min on 32 vCPUs (AMD EPYC)."]}}